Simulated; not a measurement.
{"formula": "Fr2NaYbAt6", "space_group": "Fm-3m", "property": "relaxed structure and formation energy", "method": {"name": "r²SCAN+rVV10", "program": "our DFT code", "known_error": "On compounds with a large volume per atom in our tests, it missed measured formation enthalpies by 0.06 eV per atom and volumes by 1.7% on average."}, "notes": ["A learned potential took the relaxation's first steps, and DFT finished it. No distortion of lower symmetry was looked for, except any that an order of spins or orbitals brings, so the crystal may be unstable against one.", "The values with spin–orbit coupling rest on a further run, with no atom moved and the spins started along c. All the others leave it out. In our tests on six compounds, our DFT code and VASP differed by 0.01 eV per atom on average in the coupling's effect on the formation energy.", "The hull is built from a list of measured and predicted phases of these elements, in the same method. Most of those were relaxed by a learned potential and then loosely by DFT, which in a few left the potential's cell as it was.", "The states at the Fermi level are averaged over about 0.1 eV.", "Our list of phases has no other structure of this formula, so none was compared.", "Nearly all the compounds of At and Fr from which the hull is built are copies of like elements' compounds, so a missing competing phase is likelier than usual.", "r²SCAN binds trivalent Yb too weakly, by about 0.6 eV for each Yb atom beyond its usual error, and divalent YbCl₂ by 0.4, in our tests against measurement. It also puts Yb's filled 4f levels too high, which narrows the gap of a compound of divalent Yb or closes it. Spin–orbit coupling, left out unless a result names it, is strong in At. In our r²SCAN tests it raised four astatides' formation energies by 0.2 eV per At atom, lowered KAtF₄'s by as much, and narrowed the astatides' gaps by up to 0.9 eV.", "Astatine and francium have no stable isotopes, so this crystal is radioactive.", "r²SCAN+rVV10 can give a metal moments that are too large, or that the real one lacks, and can choose the wrong order."], "caution": "Some of these results are doubtful; see the notes after them.", "structure": {"cell": {"a": 12.42}, "sites": [["Fr", "8c", 0.25, 0.25, 0.25], ["Na", "4a", 0, 0, 0], ["Yb", "4b", 0.5, 0.5, 0.5], ["At", "24e", 0.2521, 0, 0]], "relaxed_in": "r²SCAN+rVV10", "before_relaxation": {"source": "a guess, made by putting other elements into another crystal's structure, with its cell estimated from like compounds, by learned potentials and a fit to DFT's volumes", "space_group": "Fm-3m", "cell": {"a": 12.821}, "sites": [["Fr", "8c", 0.25, 0.25, 0.25], ["Na", "4a", 0, 0, 0], ["Yb", "4b", 0.5, 0.5, 0.5], ["At", "24e", 0.2555, 0, 0]]}}, "values": {"formation_energy_eV_per_atom": -1.33, "energy_above_hull_meV_per_atom": 24, "band_gap_eV": 0.0, "states_at_fermi_level_per_eV_per_atom": 0.93, "unenhanced_sommerfeld_coefficient_mJ_per_K2_per_mol_of_atoms": 2.2, "density_g_per_cm3": 6.59, "volume_Å3_per_atom": 47.9, "magnetic_order": "ferromagnetic", "kind_of_order_is_decided_in_this_method": false, "net_moment_μB_per_formula_unit": 0.86, "formation_energy_with_spin_orbit_eV_per_atom": -1.24, "band_gap_with_spin_orbit_eV": 0.0, "states_at_fermi_level_with_spin_orbit_per_eV_per_atom": 1.09, "dimensions_of_bonding": 3, "is_polar": false, "nearest_neighbours_Å": {"Yb–At": 3.08, "Na–At": 3.13, "Fr–At": 4.39}, "neighbours": {"Fr": "12 At at 4.39 Å [FrAt₁₂ cuboctahedron]", "Na": "6 At at 3.13 Å [NaAt₆ octahedron]", "Yb": "6 At at 3.08 Å [YbAt₆ octahedron]", "At": "1 Yb at 3.08 Å, 1 Na at 3.13 Å and 4 Fr at 4.39 Å"}, "lowest_mixture_of_other_formulas": [{"formula": "Fr3Yb2At9", "space_group": "P6_3/mmc", "share_of_atoms": 0.467, "formation_energy_eV_per_atom": -1.351, "structure_is_by_analogy": true}, {"formula": "Fr3YbAt6", "space_group": "P4_2/m", "share_of_atoms": 0.333, "formation_energy_eV_per_atom": -1.414, "structure_is_by_analogy": true}, {"formula": "NaAt", "space_group": "Fm-3m", "share_of_atoms": 0.2, "formation_energy_eV_per_atom": -1.26, "structure_is_by_analogy": true}], "energy_above_that_mixture_meV_per_atom": 24}, "notes_on_the_results": {"notes": ["One compound that might be among its lowest competing phases, Yb₆At₁₃ (structure by analogy, space group P-1, with 38 atoms in its primitive cell), went uncalculated, so the energy above the hull may be too low.", "Opposed spins lay about as low or lower in the rougher runs, and that order may not have been relaxed in the structure by which parallel spins then gained, so the kind of order isn't decided.", "The formation energy is relative to bcc Fr (a calculated form, as the solid has never been made), bcc Na, fcc Yb and solid At₂ (a calculated form, as the solid has never been made).", "The relaxed crystal is itself among the listed phases, one built by analogy with a form of Cs₂NaYI₆.", "Spin–orbit coupling's change in the states at the Fermi level is so large that it may come from a sharp peak in the density of states, and is then unreliable.", "Spin–orbit coupling takes its largest spin moment from 0.56 to 0.36 μB."]}, "run_times": {"relaxation_and_ground_state": ["The learned potential PET-MAD, first guess at the structure, which DFT may not use (10 atoms): 13 s on 4 vCPUs (AMD EPYC).", "Our DFT code, r²SCAN+rVV10 single point, 4 runs (10 atoms): from 27 s (5×5×5 k-mesh, light settings) to 42 s (5×5×5 k-mesh, spin-polarised, light settings) on 4 vCPUs (AMD EPYC), summing to 2.5 min.", "Our DFT code, r²SCAN+rVV10 single point, 5 runs (spin-polarised): from 44 s to 1.7 min (both of those: 20 atoms, 64 k-points, light settings) on 16 vCPUs, summing to 6.4 min.", "Our DFT code, r²SCAN+rVV10 relaxation, 4 runs (spin-polarised): from 74 s (10 atoms, 6×6×6 k-mesh, 2 steps) to 11 min (10 atoms, 4×4×4 k-mesh, 17 steps) on 16 vCPUs, summing to 18 min.", "Our DFT code, r²SCAN+rVV10 single point with band energies, 2 runs (10 atoms, 192 k-points, spin-polarised): 53 s (bands at 4 k-points) and 59 s (bands at 63 k-points) on 16 vCPUs (AMD EPYC).", "Our DFT code, r²SCAN+rVV10 single point with density of states (10 atoms, 75 k-points, 600-point k-mesh for the density of states, spin-polarised): 61 s on 16 vCPUs (AMD EPYC).", "Our DFT code, r²SCAN+rVV10+SOC single point with density of states (10 atoms, 75 k-points, 600-point k-mesh for the density of states): 7.1 min on 16 vCPUs (AMD EPYC).", "Together these used 9.4 vCPU-hours."]}}